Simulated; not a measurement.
{"formula": "Pd2PtAu2", "space_group": "R-3m", "property": "electric field gradients and quadrupole couplings", "method": {"name": "r²SCAN", "program": "our DFT code", "known_error": "These runs use our DFT code's usual PAW data, as the ground state did."}, "notes": ["The gradients are for atoms at rest. Vzz is the tensor's principal value of largest size. A coupling is the size of eQVzz/h, for the isotope's tabulated quadrupole moment Q (Stone, IAEA, INDC(NDS)-0833, 2021).", "Spin–orbit coupling is left out, which can move the gradients at and beside Pt and Au. In our tests it moved some heavy elements' by next to nothing, and Bi's in Bi₂Se₃ by over half.", "The gradients are those of the magnetic state, whose order, uneven filling of the orbitals or slight distortion can give a site a gradient or an asymmetry that the structure's symmetry forbids. Where it makes a site's atoms differ, the largest is given. An NQR line leaves out the hyperfine field of that order, which would split it.", "The remaining notes are on the crystal's structure and ground state.", "The magnetic orders were compared without spin–orbit coupling, which is strong on Pt, and can change which is lowest."], "caution": "Some of these results are doubtful; see the notes after them.", "values": {"sites": {"Pd": {"Vzz_1e21_V_per_m2": -1.75, "asymmetry": 0.0, "isotope": "105Pd", "quadrupole_coupling_size_MHz": 27.9, "highest_NQR_line_MHz": 8.36}, "Pt": {"Vzz_1e21_V_per_m2": null}, "Au": {"Vzz_1e21_V_per_m2": 3.04, "asymmetry": 0.0, "Vzz_axis": "along c", "isotope": "197Au", "quadrupole_coupling_size_MHz": 40.2, "highest_NQR_line_MHz": 20.1}}}, "structure": {"cell": {"a": 2.823, "c": 34.812}, "sites": [["Pd", "6c", 0, 0, 0.3977], ["Pt", "3a", 0, 0, 0], ["Au", "6c", 0, 0, 0.2023]], "relaxed_in": "r²SCAN", "starting_structure": "a calculated one from the Alexandria database"}, "ground_state": {"method": "r²SCAN", "program": "our DFT code", "energy_above_hull_meV_per_atom": 55, "magnetic_order": "antiferromagnetic", "kind_of_order_is_decided_in_this_method": false}, "notes_on_the_results": {"notes": ["In 10²¹ V/m², Vzz comes out as −1.45 (asymmetry 0.00) at Pt. That isn't given as a value, since it changes much with the k-points.", "By Löwdin's projections in our DFT code, Au's d orbitals hold 9.75 electrons, and dxy + dx²−y² − (dxz + dyz)/2 − dz² is −0.01, with z along the axis of Vzz. These counts move charge from anions to cations, so they compare only between sites with like neighbours, and to about 0.03 electron. A positive imbalance makes Vzz more positive, but uneven p orbitals, which aren't counted, often outweigh it.", "The gradient at Pd is what is left of large parts that cancel. In our repeats of gradients over 0.3 × 10²¹ V/m² that passed our other checks, our DFT code's and VASP's sizes differed by over a quarter at 3 of 36 sites of Pd.", "The gradient at Au is less sure than the known error says. Those of linear gold(I) were 11 to 38% too small, and those of square-planar gold(III) up to 1.9 mm/s off, most of all where the measured one is near zero.", "At Pd, a coarser mesh of k-points may change the gradient by up to a quarter, or by 0.04 × 10²¹ V/m² where it is small.", "The remaining notes are on the crystal's structure and ground state.", "The magnetic order is undecided, since the lowest states are too close to rank with confidence. DFT often gives a metal weak moments that the real one lacks, so this one's may not be real.", "Spin–orbit coupling takes the ground state's density of states at the Fermi level from 0.83 to 1.08 per eV per atom. So large a change may come from a sharp peak, and is then unreliable.", "Spin–orbit coupling takes the ground state's largest spin moment from 0.34 to 0.14 μB."]}, "run_times": {"this_property": ["Our DFT code, r²SCAN single point with electric field gradients (10 atoms, 2,700 k-points, spin-polarised): 2.2 min on 16 vCPUs (Intel Xeon).", "Our DFT code, r²SCAN single point with electric field gradients on a coarser k-mesh as a check (10 atoms, 1,369 k-points, spin-polarised): 35 s on 16 vCPUs (Intel Xeon).", "Our DFT code, r²SCAN single point (10 atoms, 676 k-points, spin-polarised): 50 s on 16 vCPUs (AMD EPYC).", "Together these used 58 vCPU-minutes."]}}